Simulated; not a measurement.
{"formula": "LaMoON2", "space_group": "P2_1/c", "property": "plasma frequency and Fermi velocity", "method": {"name": "r²SCAN", "program": "The DFT code and BoltzTraP2 26.3.1", "known_error": "In our tests on 28 metals, its plasma frequencies missed the measured ones by 13% in the median and were mostly too high, most of all in the magnets Fe and FeSn, at 1.7 and 2.6 times the measured."}, "notes": ["BoltzTraP2 interpolated the bands from 856 irreducible k-points. The sums over the Fermi surface are at 300 K, without spin–orbit coupling. The plasma frequency is Drude's, unscreened. All electrons are taken to have one mean free path λ, which isn't calculated. Correlations that make electrons heavier are left out."], "structure": {"cell": {"a": 7.929, "b": 7.944, "c": 11.314, "beta": 134.43}, "sites": [["La", "4e", 0.0198, 0.2383, 0.0085], ["La", "4e", 0.479, 0.7369, 0.4894], ["Mo", "4e", 0.0276, 0.0022, 0.2674], ["Mo", "4e", 0.4924, 0.5044, 0.2326], ["O", "4e", 0.2089, 0.5254, 0.5], ["O", "4e", 0.2974, 0.0223, 0.7975], ["N", "4e", 0.0033, 0.7492, 0.2313], ["N", "4e", 0.2212, 0.5206, 0.9998], ["N", "4e", 0.2872, 0.0173, 0.287], ["N", "4e", 0.4923, 0.2481, 0.2258]], "relaxed_in": "r²SCAN", "starting_structure": "a calculated one from the Open Quantum Materials Database"}, "values": {"plasma_frequency_eV": 3.67, "rms_fermi_velocity_1e5_m_per_s": 6.83, "resistivity_times_mean_free_path_1e-16_ohm_m2": 25.1, "lowest_plasma_frequency_eV": 2.74, "highest_plasma_frequency_eV": 4.94, "resistivity_times_mean_free_path_along_best_axis_1e-16_ohm_m2": 14.5, "resistivity_times_mean_free_path_along_worst_axis_1e-16_ohm_m2": 41.6}, "ground_state": {"method": "r²SCAN", "program": "dft", "energy_above_hull_meV_per_atom": 0, "magnetic_order": "none"}, "notes_on_the_results": {"notes": ["The plasma frequency is 4.94 eV along b, 2.90 at 22° from [101] and 2.74 at 5° from [10−1], with a root mean square of 3.67. On their own k-mesh, these sums have 0.14 states per eV and atom at the Fermi level.", "The resistivity times λ is 14.5 × 10⁻¹⁶ Ω m² along b, 38.0 at 18° from the normal to the bc plane and 41.6 at 18° from c, with a harmonic mean of 25.1."]}, "run_times": {"this_property": ["r²SCAN single point with band energies, 8 runs (40 atoms, 96 k-points): from 34 s (bands at 48 k-points) to 1.9 min (bands at 320 k-points) on 16 vCPUs (AMD EPYC), summing to 11 min.", "BoltzTraP2, band interpolation and Boltzmann transport, 4 runs (40 atoms): from 4 s (10 bands, 48 irreducible k-points) to 9 s (10 bands, 856 irreducible k-points) on 4 vCPUs (AMD EPYC), summing to 26 s.", "Together these used 3.1 vCPU-hours."]}}